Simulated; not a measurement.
{"series": "Knocking atoms off a monolayer of MoS₂, then modified (added H: 8 in the cell, or 5.7 per nm²), along the normal", "what_changes": "the kicked atoms", "about": "These values are gathered from the members' own records, and the series may have further members that aren't given here. A pair of members is compared in the methods that have both. The methods disagree on it if two put it in opposite orders, each by more than any stated margin, and it's otherwise too close to tell if one is within that margin. Signs are counted likewise. A percentage is null where the mean size is within the margin. Agreement between methods doesn't show that they're right.", "quantities": [{"quantity": "the least kick that takes it off, in eV", "methods_and_checks": ["Molecular dynamics in r²SCAN in VASP, on few k-points, with each threshold found to within 3%. Where surfaces are compared, each has one site, chosen for its few bonds to the host, and beside a foreign atom if any is. It needn't be the easiest site. A group's atoms all get the same velocity, and the threshold for a recoil of just one of them could be quite different. A sample was searched again in other functionals. Three thresholds in r²SCAN were checked against electron-beam damage. A threshold's largest part is the energy to free an atom, which was checked by 24 elements' cohesive energies, without zero-point or spin–orbit terms. In r²SCAN those are a mean of 0.36 eV (6%) off, and the differences between elements 0.51 eV (25%), of which 94% have the right sign. The three thresholds meet the marks that were set beforehand, and those differences miss theirs, of 20%. Neither check has a surface of this sort, so it's unchecked."], "members": [{"member": "Mo from atom 22, with 8 bonds to H and S", "note": "MoH(SH) leaves. It probably has to squeeze past another atom.", "r²SCAN": 17.0}, {"member": "Mo from atom 24, with 8 bonds to H and S", "note": "MoH leaves. It probably has to squeeze past another atom. Its own record lists doubts.", "r²SCAN": 10.4}, {"member": "MoH from atom 22, with 9 bonds to H, Mo and S", "note": "MoS leaves. It probably has to squeeze past another atom.", "r²SCAN": 17.3}, {"member": "MoH from atom 24, with 7 bonds to H and S", "note": "MoH₂(SH)₂ leaves. It probably has to squeeze past another atom. Its own record lists doubts.", "r²SCAN": 10.9}]}, {"quantity": "the frozen removal energy, in eV", "methods_and_checks": ["In VASP, on few k-points. The energy to take the kicked atoms far away with every atom frozen, theirs and the slab's, as single points on the r²SCAN structure. The slab and the free atoms are each neutral, and each the lowest that a few starting spins led to. The other methods start from r²SCAN's electronic states, and only rVV10 has long-range dispersion. Nothing relaxes, so it's more than a desorption energy. It can't be measured."], "members": [{"member": "Mo from atom 22, with 8 bonds to H and S", "r²SCAN": 11.35, "r²SCAN+rVV10": 11.67, "PBEsol": 12.93, "RPBE": 10.88, "HSE06": 11.23}, {"member": "Mo from atom 24, with 8 bonds to H and S", "note": "Its own record lists doubts.", "r²SCAN": 9.42, "r²SCAN+rVV10": 9.74, "PBEsol": 11.1, "RPBE": 9.15, "HSE06": 9.2}, {"member": "MoH from atom 22, with 9 bonds to H, Mo and S", "r²SCAN": 11.06, "r²SCAN+rVV10": 11.43, "PBEsol": 12.64, "RPBE": 10.26, "HSE06": 10.99}, {"member": "MoH from atom 24, with 7 bonds to H and S", "note": "Its own record lists doubts.", "r²SCAN": 7.07, "r²SCAN+rVV10": 7.44, "PBEsol": 8.77, "RPBE": 6.52, "HSE06": 6.76}], "agreement": {"margin": 0.1, "all methods": {"on_each_member's_sign": {"agree": 4, "disagree": 0}, "on_each_pair's_order": {"agree": 6, "disagree": 0}}, "r²SCAN+rVV10 against r²SCAN": {"on_each_member's_sign": {"agree": 4, "disagree": 0}, "on_each_pair's_order": {"agree": 6, "disagree": 0}, "mean_difference": 0.345, "mean_absolute_difference_as_percent_of_the_mean_size": 3.5, "mean_absolute_difference_in_changes_between_members_as_percent_of_their_mean_size": 1.4}, "PBEsol against r²SCAN": {"on_each_member's_sign": {"agree": 4, "disagree": 0}, "on_each_pair's_order": {"agree": 6, "disagree": 0}, "mean_difference": 1.63, "mean_absolute_difference_as_percent_of_the_mean_size": 16.8, "mean_absolute_difference_in_changes_between_members_as_percent_of_their_mean_size": 3.2}, "RPBE against r²SCAN": {"on_each_member's_sign": {"agree": 4, "disagree": 0}, "on_each_pair's_order": {"agree": 6, "disagree": 0}, "mean_difference": -0.522, "mean_absolute_difference_as_percent_of_the_mean_size": 5.4, "mean_absolute_difference_in_changes_between_members_as_percent_of_their_mean_size": 11.5}, "HSE06 against r²SCAN": {"on_each_member's_sign": {"agree": 4, "disagree": 0}, "on_each_pair's_order": {"agree": 6, "disagree": 0}, "mean_difference": -0.18, "mean_absolute_difference_as_percent_of_the_mean_size": 1.9, "mean_absolute_difference_in_changes_between_members_as_percent_of_their_mean_size": 5.7}}}]}